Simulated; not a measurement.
{"formula": "K6MnTe4", "space_group": "P6_3mc", "property": "refractive index and optical absorption", "method": {"name": "r²SCAN+rVV10 by independent particles, moved to HSE06's gap, without excitons, local fields, phonons or spin–orbit coupling", "program": "dft", "known_error": "We have no test on magnets, and in our tests on 54 other crystals with direct gaps over 1.2 eV, it missed the refractive index measured below the gap by 3% on average."}, "notes": ["In a magnet one shift for all transitions is crude, and those within an ion's own shell, which colour many such crystals, are missing. If p, d or f levels of Te form a band edge, spin–orbit coupling mixes them, which can brighten a weak or forbidden transition, though not one that parity forbids, and can shrink the spread between polarisations.", "Spin–orbit coupling, which is left out, narrows the band gap by an estimated 0.08 eV, and may move the onsets by as much.", "The onsets share the error of HSE06's gap. In our tests on eight chalcogenides of divalent manganese, HSE06 missed the measured gap by 0.3 eV on average, and was about 1 eV too narrow in the one oxide.", "The remaining notes are on the crystal's structure and ground state.", "Without a U, the gap in r²SCAN+rVV10 of a compound with moments on an open d shell can be several times too narrow.", "r²SCAN+rVV10 can choose the wrong magnetic order, or give one to a crystal that really has none."], "values": {"refractive_index_at_long_wavelengths": 2.03, "electronic_permittivity": 4.11, "refractive_index_at_589_nm": 2.17, "refractive_index_at_589_nm_by_polarisation": {"across c": 2.18, "along c": 2.16}, "birefringence_at_long_wavelengths": 0.011, "birefringence_at_589_nm": 0.015, "abbe_number": null, "onset_of_direct_absorption_at_1_per_μm_eV": 2.67, "onset_above_band_gap_eV": 0.12, "onset_of_direct_absorption_at_10_per_μm_eV": 3.68, "direct_absorption_at_589_nm_per_μm": 0, "efficiency_of_an_ideal_solar_cell_0.5_μm_thick_by_direct_absorption_percent": 9.7}, "structure": {"cell": {"a": 10.932, "c": 8.241}, "sites": [["K", "6c", 0.1481, 0.8519, 0], ["K", "6c", 0.4767, 0.5233, 0.3123], ["Mn", "2b", "1/3", "2/3", 0.6938], ["Te", "2b", "1/3", "2/3", 0.0299], ["Te", "6c", 0.194, 0.806, 0.5916]], "relaxed_in": "r²SCAN+rVV10", "starting_structure": "a measured one from the Crystallography Open Database"}, "ground_state": {"method": "r²SCAN+rVV10", "program": "dft", "energy_above_hull_meV_per_atom": 0, "magnetic_order": "antiferromagnetic"}, "notes_on_the_results": {"notes": ["Every transition is moved up by 0.56 eV, which makes the least direct gap 2.55 eV, as in HSE06. That is also its band gap.", "The transition across r²SCAN+rVV10's least direct gap, at Γ, is weak: its Kane energy 2|p|²/m is 0.80 eV, as a mean over polarisations (0.00 across c and 2.4 along c). The first transition at that point whose mean Kane energy is 1 eV or more lies 0.16 eV higher.", "Some polarisation reaches 1 per μm at 2.57 eV, and at 2.71 eV all of them do, a spread of 0.15 eV. By axis, it is first reached at 2.71 eV across c and 2.57 eV along c.", "Up to 10 eV, the mean ε₂, smoothed, has peaks of 4.9 at 4.1 eV and 6.9 at 6.0 eV.", "The mean index rises by 0.1724 from 656 to 486 nm, for an Abbe number of 6.8, which doesn't count, since the crystal absorbs at or near those wavelengths.", "Sunlight (AM1.5G) offers 5.6 mA/cm² above the band gap of 2.55 eV, of which a film 500 nm thick on a mirror, with no reflection at its front, absorbs 4.7. With only the radiative loss of a perfect absorber with that gap, a film's efficiency would be 9.7%.", "The remaining notes are on the crystal's structure and ground state.", "The spins lie 7.5 Å or more apart and hardly couple, so they would be paramagnetic at all but the lowest temperatures."]}, "run_times": {"this_property": ["HSE06 single point with band energies (22 atoms, 12 k-points, bands at 4 k-points, spin-polarised): 2.3 min on 32 vCPUs (AMD EPYC).", "r²SCAN+rVV10 single point with independent-particle optics, 2 runs (22 atoms, 80 k-points, spin-polarised): 2.0 min (1 k-point for the optics, 57 empty bands) and 43 min (153 empty bands) on 16 vCPUs (AMD EPYC).", "Together these used 13 vCPU-hours."]}}